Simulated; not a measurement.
{"formula": "Ca3Mn2Cu2P4", "space_group": "P-3m1", "property": "magnetic moments under pressure", "method": {"name": "r²SCAN, from cells of slightly less and more volume with the shape and atoms relaxed, at 0 K", "program": "dft", "known_error": "In our tests of r²SCAN on three strongly magnetic metals, the net moment's fall with pressure was within 12% of the measured one in two of them, but three times too small in YFe₂, and in 29 crystals whose d ln m/d ln V was 1 or more, another meta-GGA found no magnetic order in half, and typically differed by a factor of two in the rest."}, "notes": ["The remaining notes are on the crystal's structure and ground state.", "r²SCAN can give a metal moments that are too large, or that the real one lacks, and can choose the wrong order."], "caution": "The crystal's structure or ground state is in some doubt; see the notes after the results.", "values": {"log_moment_slope_with_log_volume": 0.4, "hydrostatic_bulk_modulus_GPa": 72.6}, "structure": {"cell": {"a": 4.024, "c": 14.734}, "sites": [["Ca", "1a", 0, 0, 0], ["Ca", "2c", 0, 0, 0.2672], ["Mn", "2d", "1/3", "2/3", 0.4418], ["Cu", "2d", "1/3", "2/3", 0.8654], ["P", "2d", "1/3", "2/3", 0.1335], ["P", "2d", "1/3", "2/3", 0.6091]], "relaxed_in": "r²SCAN", "starting_structure": "a calculated one from the Alexandria database"}, "ground_state": {"method": "r²SCAN", "program": "dft", "energy_above_hull_meV_per_atom": 0, "magnetic_order": "antiferromagnetic"}, "notes_on_the_results": {"notes": ["With 2% less and more volume (steps of 0.02 in ln V), and the shape and atoms relaxed, in the same magnetic order, the pressure changes by +1.51 and −1.39 GPa, which is a bulk modulus of 72.6 GPa. Each 1% of volume changes a by 0.28% and c by 0.44%.", "The integral of the spin density's size, which is 0.79 μB per atom, changes by −0.83% when squeezed and by +0.78% when stretched, so d ln m/d ln V is 0.40.", "The remaining notes are on the crystal's structure and ground state.", "In its magnetic order, a distortion shifts atoms by up to 0.03 Å, which is averaged out in the structure that is given.", "The ground state's bands, in r²SCAN, touch or overlap only slightly, and that functional can close a real gap."]}, "run_times": {"this_property": ["r²SCAN relaxation in a fixed cell, 7 runs (44 atoms, 108 k-points, spin-polarised): from 2.7 min (2 steps) to 5.3 min (4 steps) on 16 vCPUs, summing to 29 min."]}}